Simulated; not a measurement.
{"molecule": "Co(tBu-dad)2", "what": "How bis(1,4-di-tert-butyl-1,4-diazabutadiene)cobalt ionises, takes up an electron and breaks into ions, in the gas", "formula": "C20H40CoN4", "ligands": {"tBu-dad": "1,4-di-tert-butyl-1,4-diazabutadiene"}, "about": "Each species is calculated as one molecule in vacuum, in its lowest form found. Molecules are chosen to fill series, and some have never been made.", "series": ["The ions of CoL2 (L neutral), in the gas", "Ions by the loss of L from CoL2 (L neutral), in the gas"], "method": {"program": "PySCF 2.15.1, with density fitting. Our own code converges most of its orbitals, by direct minimisation, moves the atoms, and does some of its sums in a faster order.", "structures": "Relaxed in ωB97X-D3(BJ) and def2-TZVP (def2-SVP on C and H past 12 atoms), with core potentials beyond Kr, and with diffuse s and p functions for an anion. Differences of its forces gave the harmonic vibrations. Hirshfeld's charges and spins rest on spherical, spin-restricted Hartree–Fock atoms in their ground configurations, with fractional fillings.", "search": "A neutral's shapes, conformers and spins were searched with the learned potential OrbMol-v2, and then with DFT. Each ion was relaxed in its likely spins, first in def2-SVP, from the neutral's structure, from forms that the potential proposed and, with up to 8 atoms, from stretched and bent ones. It's the lowest form that any start reached, even if its bonds changed. Other isomers weren't searched for, and may lie lower.", "energies": "Differences of single points on those structures, with all electrons and scalar relativity (X2C), in x2c-TZVPPall with diffuse s, p and d functions (on H, x2c-TZVPall with a diffuse s). Each electronic state is the lowest found in ωB97X-D3(BJ), and the other methods start from it. Open shells are unrestricted, and so is a singlet where that was found to lower it. The main method is ωB97M-V, whose VV10 term is added after convergence, and B2GP-PLYP is a double hybrid. Each species has the spin that is lowest in ωB97M-V, unless all three other functionals put another lower. PBE0, and r²SCAN more so, tend to spread a hole or an extra electron too widely, which makes such ions too stable. An anion counts only if it holds its electron, in ωB97M-V and at its own structure, since the energy of one that doesn't depends on the basis.", "shared_terms": "Every method's value includes the same spin–orbit shift, from two-component X2C with Boettger's screening, in a split-valence basis, with 30% exact and 70% non-collinear Slater exchange, whose spin part is scaled where a transition metal's spin would otherwise change. In tests that scaling itself lowered a state by up to 0.14 eV (2% of an ionisation energy), and which states had it isn't recorded. The shift can also miss much of a degenerate level's lowering, which matters most in small radicals of heavy metals. Adiabatic values and thresholds are for 0 K, with the same unscaled zero-point energies. Vertical ones have none. An affinity is positive where the anion lies below the neutral.", "neutrals_whose_search_was_refined_in_PBE0-D3(BJ)_in_dft": ["Co(tBu-dad)2", "Co(tBu-dad)", "tBu-dad"]}, "checks_against_measurements": ["On 24 measured vertical ionisation energies of transition metals' compounds (d⁰ and d¹⁰ halides and oxides, metallocenes and two carbonyls), ωB97M-V is off by a mean of 0.22 eV (2.3%), which passes the limit of 5% that was set beforehand, as do its trends. It had no case like this one, so this counts as unchecked.", "On 23 measured adiabatic ionisation energies of transition metals' compounds (small oxides, carbonyls, Cp compounds and three monofluorides), ωB97M-V is off by a mean of 0.22 eV (2.9%), which passes the limit of 5% that was set beforehand, as do its trends. It had no case like this one, so this counts as unchecked.", "On 36 measured adiabatic electron affinities of transition metals' compounds (mostly oxides and carbonyls, with only two halides), ωB97M-V is off by a mean of 0.20 eV (9.8%), which passes the limit of 12% that was set beforehand, as do its trends. It had no case like this one, so this counts as unchecked.", "On 14 measured vertical detachment energies (two thirds of them of metal halides' closed-shell anions), ωB97M-V is off by a mean of 0.13 eV (2.7%), but that is too few to judge. It gave no value for 1 more. Its mean signed error is -2.0%, and its largest is 0.22 eV. Its differences between related molecules are 17% off, and 5 of the 5 that are clearly not zero have the right sign. The other methods' mean errors are PBE0-D3(BJ) 11.1% on 14, r²SCAN-D4 15.0% on 14, B2GP-PLYP-D3(BJ) 5.4% on 14, CCSD(T) 1.2% on 14.", "On 16 measured thresholds of dissociative ionisation (of halomethanes, three hydrides and three carbonyls), ωB97M-V is off by a mean of 0.25 eV (2.1%), which passes the limit of 3% that was set beforehand, as do its trends. It had no case like this one, so this counts as unchecked.", "Vertical affinities and the other thresholds have no check of their own."], "check_of_the_search": "120 of these molecules, of up to 25 atoms, were drawn at random and calculated again from other starts, with twice the search. Of 63 main-group ones, 59 kept their ionisation energies and adiabatic affinity within 0.05 eV (about 0.5% of an ionisation energy), and in 1 a value changed by over 0.2 eV or only one search found the ion. Of 57 with a transition metal, 54 kept their ionisation energies and adiabatic affinity within 0.05 eV (about 0.5% of an ionisation energy), and in none a value changed by over 0.2 eV or only one search found the ion.", "check_in_a_second_code": "Psi4 1.11 repeated ωB97M-V's single points for 56 small molecules drawn at random, from its own first guess and with no search for the electronic state. Of 99 adiabatic ionisation energies and affinities, 88 agree within 0.02 eV (about 0.2% of an ionisation energy, or 1% of an affinity), and 9 differ by over 0.1 eV. In 8 of those Psi4's total energies are the higher, as they would be if it stopped in a higher state. The median difference is 0.3 meV. ", "doubts": ["Some of these results are doubtful; see the notes after them."], "ionisation": {"vertical_ionisation_energy": {"eV": {"ωB97M-V": 5.74, "PBE0-D3(BJ)": 5.67, "r²SCAN-D4": 5.56, "B2GP-PLYP-D3(BJ)": 5.59}, "agreement": "They agree on its sign, and span 0.18 eV (3% of ωB97M-V's).", "of_which_eV": {"spin–orbit": 0.0}}, "adiabatic_ionisation_energy": {"eV": {"ωB97M-V": 5.41, "PBE0-D3(BJ)": 5.49, "r²SCAN-D4": 5.61, "B2GP-PLYP-D3(BJ)": 5.34}, "agreement": "They agree on its sign, and span 0.27 eV (5% of ωB97M-V's).", "of_which_eV": {"zero-point": 0.1, "spin–orbit": 0.0}}, "the_ion's_relaxation_from_the_neutral's_structure_in_ωB97M-V_eV": -0.44, "the_orbital_that_is_emptied_in_ωB97M-V": {"percent_on": {"N 2p": 47, "C 2p": 43, "Co 3d": 5}, "rms_radius_Å": 1.9, "without_that_electron_it_is_a": "triplet"}}, "attachment": {"vertical_electron_affinity": {"eV": {"ωB97M-V": 0.28, "PBE0-D3(BJ)": 0.34, "r²SCAN-D4": 0.51, "B2GP-PLYP-D3(BJ)": 0.33}, "agreement": "They agree on its sign, and span 0.23 eV (82% of ωB97M-V's).", "of_which_eV": {"spin–orbit": 0.0}}, "adiabatic_electron_affinity": {"eV": {"ωB97M-V": 0.68, "PBE0-D3(BJ)": 0.63, "r²SCAN-D4": 0.7, "B2GP-PLYP-D3(BJ)": 0.7}, "agreement": "They agree on its sign, and span 0.07 eV (10% of ωB97M-V's).", "of_which_eV": {"zero-point": 0.14, "spin–orbit": 0.0}}, "anion's_vertical_detachment_energy": {"eV": {"ωB97M-V": 0.84, "PBE0-D3(BJ)": 0.79, "r²SCAN-D4": 0.82, "B2GP-PLYP-D3(BJ)": 0.85}, "agreement": "They agree on its sign, and span 0.06 eV (7% of ωB97M-V's).", "of_which_eV": {"spin–orbit": 0.0}}, "the_ion's_relaxation_from_the_neutral's_structure_in_ωB97M-V_eV": -0.25, "the_extra_electron's_orbital_in_the_relaxed_anion_in_ωB97M-V": {"percent_on": {"N 2p": 55, "C 2p": 37}, "rms_radius_Å": 2.0, "without_that_electron_it_is_a": "doublet"}}, "breaking": {"a_threshold_is": "The least energy that an electron has to bring, for two parts at rest in their lowest forms. An ion can appear later than that, since no barrier or rate of breaking is calculated, and attachment happens only at the molecule's resonances, which aren't calculated either. A negative threshold means that the step gives out energy. To break a bond into neutrals or an ion pair, an electron usually has to excite the molecule first, which can take several eV more than the energy given. Only the breaks that are listed were calculated, and another, such as one within a ligand or the loss of H2 or HX, may need less.", "breaks": [{"parts": [{"species": "Co(tBu-dad)", "name": "(1,4-di-tert-butyl-1,4-diazabutadiene)cobalt", "spins": {"Co(tBu-dad)": "quartet", "Co(tBu-dad)⁺": "triplet", "Co(tBu-dad)⁻": "quintet"}, "in_ωB97M-V_eV": {"adiabatic ionisation energy": 5.2, "adiabatic electron affinity": 0.8}}, {"species": "tBu-dad", "name": "1,4-di-tert-butyl-1,4-diazabutadiene", "spins": {"tBu-dad": "singlet", "tBu-dad⁺": "doublet", "tBu-dad⁻": "doublet"}, "in_ωB97M-V_eV": {"adiabatic ionisation energy": 8.34, "adiabatic electron affinity": 0.17}, "notes": ["In ωB97M-V the form found of tBu-dad⁺ lies 0.15 eV above (CH3)2CNCHCHNC(CH3)3⁺ (rearranged) and CH3, so it's at best metastable, and a loose complex of those would be lower."]}], "thresholds": [{"bond dissociation energy at 0 K": "Co(tBu-dad)2 → Co(tBu-dad) + tBu-dad", "eV": {"ωB97M-V": 3.41, "PBE0-D3(BJ)": 3.49, "r²SCAN-D4": 3.6, "B2GP-PLYP-D3(BJ)": 3.02}, "agreement": "They agree on its sign, and span 0.58 eV (17% of ωB97M-V's).", "of_which_eV": {"zero-point": -0.08, "spin–orbit": 0.0}}, {"dissociative ionisation": "e⁻ + Co(tBu-dad)2 → Co(tBu-dad)⁺ + tBu-dad + 2 e⁻", "eV": {"ωB97M-V": 8.62, "PBE0-D3(BJ)": 8.77, "r²SCAN-D4": 8.99, "B2GP-PLYP-D3(BJ)": 8.2}, "agreement": "They agree on its sign, and span 0.79 eV (9% of ωB97M-V's).", "of_which_eV": {"zero-point": -0.01, "spin–orbit": 0.0}, "dissociation_energy_of_Co(tBu-dad)2⁺_into_these_in_ωB97M-V_eV": 3.21}, {"dissociative ionisation": "e⁻ + Co(tBu-dad)2 → Co(tBu-dad) + tBu-dad⁺ + 2 e⁻", "eV": {"ωB97M-V": 11.75, "PBE0-D3(BJ)": 11.63, "r²SCAN-D4": 11.62, "B2GP-PLYP-D3(BJ)": 11.4}, "agreement": "They agree on its sign, and span 0.35 eV (3% of ωB97M-V's).", "of_which_eV": {"zero-point": -0.14, "spin–orbit": 0.0}, "dissociation_energy_of_Co(tBu-dad)2⁺_into_these_in_ωB97M-V_eV": 6.34}, {"dissociative attachment": "e⁻ + Co(tBu-dad)2 → Co(tBu-dad)⁻ + tBu-dad", "eV": {"ωB97M-V": 2.61, "PBE0-D3(BJ)": 2.55, "r²SCAN-D4": 2.61, "B2GP-PLYP-D3(BJ)": 2.38}, "agreement": "They agree on its sign, and span 0.23 eV (9% of ωB97M-V's).", "of_which_eV": {"zero-point": -0.12, "spin–orbit": 0.0}, "dissociation_energy_of_Co(tBu-dad)2⁻_into_these_in_ωB97M-V_eV": 3.29}, {"dissociative attachment": "e⁻ + Co(tBu-dad)2 → Co(tBu-dad) + tBu-dad⁻", "eV": {"ωB97M-V": 3.24, "PBE0-D3(BJ)": 3.2, "r²SCAN-D4": 3.17, "B2GP-PLYP-D3(BJ)": 2.91}, "agreement": "They agree on its sign, and span 0.33 eV (10% of ωB97M-V's).", "of_which_eV": {"zero-point": -0.21, "spin–orbit": 0.0}, "dissociation_energy_of_Co(tBu-dad)2⁻_into_these_in_ωB97M-V_eV": 3.92}, {"ion pair": "e⁻ + Co(tBu-dad)2 → Co(tBu-dad)⁺ + tBu-dad⁻ + e⁻", "eV": {"ωB97M-V": 8.44, "PBE0-D3(BJ)": 8.48, "r²SCAN-D4": 8.57, "B2GP-PLYP-D3(BJ)": 8.1}, "agreement": "They agree on its sign, and span 0.47 eV (6% of ωB97M-V's).", "of_which_eV": {"zero-point": -0.14, "spin–orbit": 0.0}}]}], "notes": ["In ωB97M-V the lowest dissociative ionisation here is e⁻ + Co(tBu-dad)2 → Co(tBu-dad)⁺ + tBu-dad + 2 e⁻, at 8.62 eV. It's the lowest in the other methods too.", "In ωB97M-V the lowest dissociative attachment here is e⁻ + Co(tBu-dad)2 → Co(tBu-dad)⁻ + tBu-dad, at 2.61 eV. It's the lowest in the other methods too."]}, "structures": [{"species": "Co(tBu-dad)2", "spin": "doublet", "⟨S²⟩_in_ωB97M-V": 2.47, "spins_relaxed": ["doublet", "quartet"], "electronic_energies_of_other_low_spins_over_this_one_eV": {"quartet": {"ωB97M-V": 0.29, "PBE0-D3(BJ)": 0.29, "r²SCAN-D4": 0.42, "B2GP-PLYP-D3(BJ)": 0.25, "note": "This is a mixture of spins (⟨S²⟩ is 4.63 in ωB97M-V), so the pure quartet's gap may differ much."}}, "in_ωB97X-D3(BJ)": {"parts": [{"part": "Co", "count": 1, "Hirshfeld_charge_e": 0.28, "Hirshfeld_spin": 2.48}, {"part": "tBu-dad", "count": 2, "distances_Å": {"Co–N": [1.986, 1.986]}, "Hirshfeld_charge_e": -0.14, "Hirshfeld_spin": -0.74}], "angles_degrees": {"N–Co–N": [84, 123, 124]}, "zero_point_energy_eV": 15.813, "atoms_Å": "Co 0.000 0.000 0.000; C -0.632 3.809 1.322; C -1.397 2.763 0.497; C -2.912 2.991 0.620; C -0.987 2.873 -0.976; N -1.031 1.410 0.946; C -1.373 0.989 2.157; C -0.978 -0.311 2.542; N -0.279 -1.032 1.674; C 0.142 -2.401 2.012; C 1.042 -2.888 0.871; C -1.091 -3.312 2.117; C 0.935 -2.423 3.328; H -0.893 3.741 2.390; H 0.453 3.652 1.226; H -0.867 4.829 0.977; H -3.461 2.213 0.067; H -3.188 3.973 0.205; H -3.246 2.965 1.668; H 0.089 2.672 -1.092; H -1.528 2.132 -1.583; H -1.203 3.878 -1.371; H -1.943 1.616 2.851; H -1.250 -0.695 3.531; H 1.933 -2.248 0.783; H 0.506 -2.840 -0.090; H 1.368 -3.925 1.042; H -1.653 -3.304 1.171; H -0.794 -4.350 2.336; H -1.767 -2.974 2.918; H 0.313 -2.123 4.185; H 1.792 -1.735 3.269; H 1.317 -3.437 3.530; C -2.779 -1.039 -1.177; C -1.749 -1.230 -2.295; C -2.224 -0.489 -3.554; C -1.582 -2.728 -2.589; N -0.476 -0.674 -1.807; C 0.576 -0.597 -2.613; C 1.777 -0.076 -2.086; N 1.787 0.299 -0.813; C 3.005 0.871 -0.215; C 3.305 2.236 -0.853; C 4.202 -0.076 -0.395; C 2.726 1.055 1.280; H -3.754 -1.465 -1.462; H -2.914 0.030 -0.955; H -2.439 -1.527 -0.251; H -1.535 -0.636 -4.400; H -3.216 -0.854 -3.864; H -2.299 0.592 -3.357; H -0.832 -2.898 -3.376; H -2.535 -3.171 -2.922; H -1.252 -3.260 -1.683; H 0.532 -0.925 -3.657; H 2.663 0.010 -2.725; H 4.194 2.697 -0.394; H 2.451 2.917 -0.716; H 3.491 2.137 -1.934; H 4.467 -0.203 -1.455; H 5.088 0.320 0.127; H 3.969 -1.069 0.021; H 1.846 1.698 1.432; H 2.511 0.086 1.755; H 3.589 1.513 1.788"}}, {"species": "Co(tBu-dad)2⁺", "spin": "triplet", "⟨S²⟩_in_ωB97M-V": 2.83, "spins_relaxed": ["singlet", "triplet", "quintet"], "electronic_energies_of_other_low_spins_over_this_one_eV": {"quintet": {"ωB97M-V": 0.35, "PBE0-D3(BJ)": 0.35, "r²SCAN-D4": 0.48, "B2GP-PLYP-D3(BJ)": 0.27}}, "starts_relaxed": {"by the learned potential": 68, "by DFT": 7}, "in_ωB97X-D3(BJ)": {"parts": [{"part": "Co", "count": 1, "Hirshfeld_charge_e": 0.32, "Hirshfeld_spin": 2.53}, {"part": "tBu-dad", "count": 1, "distances_Å": {"Co–N": [2.093, 2.093]}, "Hirshfeld_charge_e": 0.62, "Hirshfeld_spin": 0.12}, {"part": "tBu-dad", "count": 1, "distances_Å": {"Co–N": [1.96, 1.964]}, "Hirshfeld_charge_e": 0.07, "Hirshfeld_spin": -0.64}], "angles_degrees": {"N–Co–N": [81, 85, 123, 125]}, "zero_point_energy_eV": 15.915, "atoms_Å": "Co 0.000 0.000 0.000; C -2.481 2.559 -0.116; C -1.437 2.699 0.996; C -0.216 3.458 0.466; C -2.033 3.417 2.206; N -0.972 1.319 1.302; C -1.113 0.782 2.443; C -0.626 -0.615 2.655; N -0.081 -1.232 1.690; C 0.424 -2.627 1.805; C 0.278 -3.207 3.211; C 1.898 -2.588 1.387; C -0.377 -3.454 0.794; H -2.053 2.036 -0.984; H -3.364 2.003 0.234; H -2.810 3.557 -0.441; H 0.545 3.587 1.250; H -0.525 4.456 0.122; H 0.235 2.923 -0.382; H -2.932 2.910 2.589; H -1.303 3.524 3.024; H -2.336 4.430 1.903; H -1.581 1.292 3.292; H -0.762 -1.056 3.649; H -0.775 -3.276 3.525; H 0.841 -2.625 3.958; H 0.686 -4.228 3.217; H 2.501 -2.012 2.105; H 2.297 -3.612 1.351; H 2.007 -2.137 0.390; H -0.277 -3.032 -0.216; H -1.444 -3.487 1.063; H 0.004 -4.485 0.777; C -2.594 -0.051 -3.238; C -1.949 -1.020 -2.236; C -1.775 -2.402 -2.882; C -2.836 -1.141 -0.993; N -0.638 -0.495 -1.786; C 0.325 -0.295 -2.675; C 1.562 0.208 -2.208; N 1.682 0.448 -0.912; C 2.959 0.977 -0.379; C 2.780 1.145 1.133; C 3.278 2.338 -1.014; C 4.102 -0.012 -0.656; H -3.591 -0.414 -3.530; H -1.992 0.044 -4.153; H -2.710 0.951 -2.799; H -1.295 -3.106 -2.185; H -2.754 -2.816 -3.166; H -1.159 -2.349 -3.792; H -2.391 -1.831 -0.262; H -3.831 -1.528 -1.259; H -2.973 -0.161 -0.514; H 0.182 -0.507 -3.739; H 2.383 0.387 -2.908; H 3.698 1.537 1.595; H 2.549 0.180 1.607; H 1.964 1.848 1.353; H 2.464 3.056 -0.837; H 4.202 2.752 -0.583; H 3.427 2.252 -2.101; H 3.885 -0.997 -0.218; H 4.268 -0.145 -1.735; H 5.041 0.360 -0.217"}}, {"species": "Co(tBu-dad)2⁻", "spin": "triplet", "⟨S²⟩_in_ωB97M-V": 2.87, "spins_relaxed": ["singlet", "triplet"], "starts_relaxed": {"by the learned potential": 64, "by DFT": 5}, "in_ωB97X-D3(BJ)": {"parts": [{"part": "Co", "count": 1, "Hirshfeld_charge_e": 0.32, "Hirshfeld_spin": 2.51}, {"part": "tBu-dad", "count": 1, "distances_Å": {"Co–N": [2.036, 2.036]}, "Hirshfeld_charge_e": -0.39, "Hirshfeld_spin": -0.76}, {"part": "tBu-dad", "count": 1, "distances_Å": {"Co–N": [1.951, 1.951]}, "Hirshfeld_charge_e": -0.93, "Hirshfeld_spin": 0.25}], "angles_degrees": {"N–Co–N": [82, 87, 123, 124]}, "zero_point_energy_eV": 15.672, "atoms_Å": "Co 0.000 0.000 0.000; C 0.876 -2.943 0.844; C 0.192 -2.369 2.090; C -0.985 -3.276 2.489; C 1.210 -2.288 3.241; N -0.280 -1.026 1.737; C -0.971 -0.304 2.609; C -1.387 0.990 2.222; N -1.060 1.415 1.009; C -1.478 2.744 0.548; C -3.012 2.819 0.462; C -0.878 2.941 -0.849; C -0.949 3.841 1.489; H 0.166 -2.996 0.006; H 1.690 -2.280 0.514; H 1.281 -3.950 1.045; H -1.486 -2.917 3.402; H -0.636 -4.306 2.677; H -1.730 -3.304 1.679; H 2.050 -1.638 2.954; H 0.752 -1.872 4.153; H 1.609 -3.288 3.483; H -1.225 -0.675 3.612; H -1.966 1.604 2.926; H -3.477 2.676 1.450; H -3.389 2.032 -0.210; H -3.336 3.798 0.068; H -1.209 2.137 -1.524; H -1.171 3.918 -1.270; H 0.219 2.875 -0.808; H 0.146 3.764 1.578; H -1.381 3.754 2.499; H -1.197 4.842 1.098; C -2.751 -1.280 -1.073; C -1.767 -1.232 -2.250; C -2.364 -0.329 -3.353; C -1.603 -2.663 -2.807; N -0.516 -0.701 -1.746; C 0.574 -0.600 -2.604; C 1.734 -0.075 -2.111; N 1.754 0.341 -0.784; C 2.980 0.877 -0.227; C 3.476 2.113 -1.009; C 4.103 -0.184 -0.199; C 2.678 1.307 1.215; H -3.742 -1.653 -1.386; H -2.869 -0.276 -0.636; H -2.359 -1.933 -0.279; H -1.667 -0.238 -4.201; H -3.324 -0.723 -3.735; H -2.535 0.684 -2.953; H -0.908 -2.680 -3.661; H -2.569 -3.083 -3.143; H -1.188 -3.320 -2.026; H 0.511 -0.932 -3.647; H 2.621 0.016 -2.750; H 4.381 2.550 -0.549; H 2.686 2.881 -1.030; H 3.715 1.854 -2.052; H 4.320 -0.548 -1.217; H 5.039 0.216 0.232; H 3.782 -1.050 0.402; H 1.895 2.080 1.224; H 2.294 0.452 1.792; H 3.578 1.703 1.718"}}], "notes_on_the_results": {"doubts": ["In ωB97M-V, Co(tBu-dad)2 is a mixture of spins (⟨S²⟩ is 2.47, against 0.75 for a pure doublet), and no energy is corrected for that.", "In ωB97M-V, Co(tBu-dad)2⁺ is a mixture of spins (⟨S²⟩ is 2.83, against 2.00 for a pure triplet), and no energy is corrected for that.", "In ωB97M-V, Co(tBu-dad)2⁻ is a mixture of spins (⟨S²⟩ is 2.87, against 2.00 for a pure triplet), and no energy is corrected for that.", "The methods disagree on the spin of Co(tBu-dad): the doublet is lower in ωB97M-V, by up to 0.03 eV. The relaxed Co(tBu-dad) is taken as the quartet in every method.", "The triplet of Co(tBu-dad)⁻ lies too close to its quintet to be sure of its spin.", "In ωB97M-V, Co(tBu-dad)2⁺ at the neutral's structure is a mixture of spins (⟨S²⟩ is 2.83, against 2.00 for a pure triplet), and no energy is corrected for that.", "In ωB97M-V, Co(tBu-dad)2⁻ at the neutral's structure is a mixture of spins (⟨S²⟩ is 2.86, against 2.00 for a pure triplet), and no energy is corrected for that.", "In ωB97M-V, Co(tBu-dad)2 at the anion's structure is a mixture of spins (⟨S²⟩ is 2.48, against 0.75 for a pure doublet), and no energy is corrected for that."]}, "run_times": ["ωB97X-D3(BJ) relaxations of a neutral species, with its vibrations, and its single points in four functionals and with spin–orbit coupling, and its ions at that structure, its Hartree–Fock orbitals and its dipole in small fields, in PySCF (65 atoms): 35,202 s on 60 vCPUs (Intel Xeon).", "search over the ions' shapes, conformers and spins, with the learned potential OrbMol-v2, 3 runs (32 to 65 atoms): 296 to 1,389 s each on 4 vCPUs (AMD EPYC).", "ωB97X-D3(BJ) relaxations of a cation, with its vibrations, and its single points in four functionals and with spin–orbit coupling, in PySCF (65 atoms): 27,982 s on 60 vCPUs (AMD EPYC).", "ωB97X-D3(BJ) relaxations of an anion, with its vibrations, and its single points in four functionals and with spin–orbit coupling, in PySCF (65 atoms): 35,265 s on 60 vCPUs (Intel Xeon).", "ωB97X-D3(BJ) relaxations of a neutral species, with its vibrations, and its single points in four functionals and with spin–orbit coupling, and its ions at that structure, its Hartree–Fock orbitals and its dipole in small fields, in PySCF, 2 runs (32 to 33 atoms): 1,728 to 10,590 s each on 16 vCPUs (AMD EPYC).", "ωB97X-D3(BJ) relaxations of a cation, with its vibrations, and its single points in four functionals and with spin–orbit coupling, in PySCF, 2 runs (32 to 33 atoms): 2,432 to 7,154 s each on 16 vCPUs (AMD EPYC).", "ωB97X-D3(BJ) relaxations of an anion, with its vibrations, and its single points in four functionals and with spin–orbit coupling, in PySCF, 2 runs (32 to 33 atoms): 2,198 to 7,861 s each on 16 vCPUs (AMD EPYC)."]}